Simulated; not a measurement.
{"formula": "AgMgVO4", "space_group": "I-4", "property": "band gap under pressure", "method": {"name": "r²SCAN, from cells of slightly less and more volume with the shape and atoms relaxed, at 0 K", "program": "dft", "known_error": "In our tests of r²SCAN on nine mostly stiff crystals without moments, the gap's dE/d ln V was on average 1.0 eV from the measured one and its dE/dP 7 meV per GPa, though a soft crystal's error per GPa can be many times that."}, "notes": ["The remaining notes are on the crystal's structure and ground state.", "r²SCAN puts Cu's and Ag's filled d levels too high, so such a compound's gap is typically 0.8 to 1.5 eV too narrow, and can close."], "caution": "The crystal's structure or ground state is in some doubt; see the notes after the results.", "values": {"gap_slope_with_pressure_meV_per_GPa": -32.3, "gap_slope_with_log_volume_eV": 1.95, "least_direct_gap_slope_with_log_volume_eV": 1.71, "hydrostatic_bulk_modulus_GPa": 60.3}, "structure": {"cell": {"a": 5.138, "c": 8.189}, "sites": [["Ag", "2a", 0, 0, 0], ["Mg", "2b", 0, 0, 0.5], ["V", "2c", 0, 0.5, 0.25], ["O", "8g", 0.157, 0.2772, 0.3706]], "relaxed_in": "r²SCAN", "starting_structure": "a calculated one from the Alexandria database"}, "ground_state": {"method": "r²SCAN", "program": "dft", "energy_above_hull_meV_per_atom": 62, "band_gap_eV": 2.84, "magnetic_order": "none"}, "notes_on_the_results": {"notes": ["With 2% less and more volume (steps of 0.02 in ln V), and the shape and atoms relaxed, the pressure changes by +1.25 and −1.16 GPa, which is a bulk modulus of 60.3 GPa. Each 1% of volume changes a by 0.40% and c by 0.19%.", "The r²SCAN gap changes by −36 meV when squeezed and by +42 meV when stretched, so dE/d ln V is 1.95 eV and dE/dP is −32.3 meV per GPa.", "The least direct gap changes by −30 meV when squeezed and by +38 meV when stretched, so its dE/d ln V is 1.71 eV and its dE/dP is −28.3 meV per GPa.", "The remaining notes are on the crystal's structure and ground state.", "Another structure of this formula, one from the Materials Project in space group Pnma, lies 51 meV per atom below the crystal."]}, "run_times": {"this_property": ["r²SCAN relaxation in a fixed cell, 7 runs (7 atoms, 400 k-points): from 6 s (3 steps) to 12 s (4 steps) on 16 vCPUs (AMD EPYC), summing to 60 s.", "r²SCAN single point with band energies, 3 runs (7 atoms, bands at 43 k-points): from 6 s to 7 s (both of those: 5×5×5 k-mesh) on 4 vCPUs (AMD EPYC), summing to 19 s.", "Together these used 17 vCPU-minutes."]}}